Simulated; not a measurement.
{"material": "Ti(0001) on ZnTiO₃(10−14) (ilmenite structure)", "family": "metal films on ceramics with which they would react", "design": {"metal": "Ti(0001)", "substrate": "ZnTiO3(10-14)"}, "interface": "Ti(0001) on ZnTiO₃(10−14) (ilmenite structure)", "metal_structure": "hcp", "model": "A clean film on a clean face, at 0 K. It is strained to a common cell with at least six of its atoms to a layer, and never to a smaller one or a multiple of that, even where the two lattices match, so it usually meets the face at many different sites. The work of adhesion is the work to part them, or twice the metal's surface energy if that is less. The contact angle follows from it by the Young–Dupré equation.", "method": "r²SCAN+rVV10 with PAW at 450 eV, in the DFT code. The learned potential PET-MAD searched for the face's reconstruction and the film's placing, and DFT relaxed the lowest that it found, with the ceramic's lower half held and the film's outer layers rigid. There is no dipole correction. Each material's crystal and surface energy, and an insulator's band edges, were calculated once beforehand, and aren't among this design's timed runs.", "check_against_measurements": {"summary": "This method failed its check. On 45 pairs that would react, changes in the work of adhesion were 1.3 J/m² from those of liquid drops, mostly read at second hand, where 0.45 was allowed and predicting none gives 0.94. Under half of the large changes had the right sign. The drops' works were divided by 0.78, for temperature. A real drop lies on the products of its reaction, while this film lies on the unreacted crystal. The angle was not scored, and the height and any barrier are unchecked.", "properties": {}}, "warnings": ["A barrier below about 1 eV may be no barrier at all, since r²SCAN's Fermi level stops near its own conduction edge, which lies up to 0.8 eV below HSE06's.", "There is no Hubbard U, and no spin unless the metal is a magnet, so electrons that pass to the oxide's cations are poorly described."], "caution": "Some of these results are doubtful; see the notes after them.", "work_of_adhesion_J_per_m2": 3.55, "work_to_part_J_per_m2": 3.55, "work_to_part_before_sides_relax_J_per_m2": 7.16, "work_to_part_by_PET_MAD_J_per_m2": 3.17, "given_back_as_sides_relax_J_per_m2": {"film": 0.22, "ceramic": 3.38}, "contact_angle_degrees": 62, "metal_surface_energy_J_per_m2": 2.4, "ceramic_surface_energy_mean_of_both_faces_J_per_m2": 1.14, "first_layer_above_highest_ceramic_atom_angstrom": 1.04, "first_layer_to_nearest_ceramic_atom": {"Ti–O": {"least_angstrom": 2.0, "mean_angstrom": 2.07, "film_atoms": 10, "film_atoms_near_the_least": 10, "near_means_within_angstrom": 0.35}, "Ti–Ti": {"least_angstrom": 2.66, "mean_angstrom": 3.14, "film_atoms": 10, "film_atoms_near_the_least": 4, "near_means_within_angstrom": 0.35}, "Ti–Zn": {"least_angstrom": 2.63, "mean_angstrom": 3.02, "film_atoms": 10, "film_atoms_near_the_least": 7, "near_means_within_angstrom": 0.35}}, "in_the_top_angstrom_of_a_cell_of_the_bare_face": "3 O and 1 Ti", "area_angstrom2": 75.3, "film_principal_strains": [0.0164, -0.0023], "angle_as_laid_between_film_shortest_in_plane_bond_and_face_shortest_repeat_degrees": 30.5, "k_mesh": [5, 2, 1], "electron_barrier_with_HSE06_edges_eV": 0.84, "ceramic_HSE06_gap_on_its_mesh_eV": 4.86, "barrier_range_over_the_middle_atoms_eV": 0.36, "barrier_definition": "The bulk's HSE06 conduction edge, lined up on the electrostatic potential at the slab's middle atoms, less the slab's r²SCAN+rVV10 Fermi level. The range is the span of those atoms' line-ups. That span is between single sites of a thin, relaxed slab, and isn't the mean's error. In 173 test designs the innermost atoms alone moved the mean by at most about 0.25 eV.", "bulk_HSE06_and_r2SCAN_edges_seconds_on_16_CPUs": 42, "crystals": ["ZnTiO₃ is indexed in R-3, with a = 5.060 Å, c = 13.821 Å, as DFT relaxed it. It started from the Materials Project's entry mp-14142, which PET-MAD relaxed first."], "structure_relaxed_by_PET_MAD": {"cell_angstrom": [[-2.845, 4.184, 0.0], [-12.305, -8.368, 0.0], [0.0, 0.0, 29.923]], "elements": ["O", "O", "O", "O", "O", "O", "Ti", "Ti", "Zn", "Zn", "Zn", "Zn", "Ti", "Ti", "O", "O", "O", "O", "O", "O", "O", "O", "O", "O", "O", "O", "Ti", "Ti", "Zn", "Zn", "Zn", "Zn", "Ti", "Ti", "O", "O", "O", "O", "O", "O", "O", "O", "O", "O", "O", "O", "Ti", "Ti", "Zn", "Zn", "Zn", "Zn", "Ti", "Ti", "O", "O", "O", "O", "O", "O", "O", "O", "O", "O", "O", "O", "Ti", "Ti", "Zn", "Zn", "Zn", "Zn", "Ti", "Ti", "O", "O", "O", "O", "O", "O", "Ti", "Ti", "Ti", "Ti", "Ti", "Ti", "Ti", "Ti", "Ti", "Ti", "Ti", "Ti", "Ti", "Ti", "Ti", "Ti", "Ti", "Ti", "Ti", "Ti", "Ti", "Ti", "Ti", "Ti", "Ti", "Ti", "Ti", "Ti", "Ti", "Ti", "Ti", "Ti", "Ti", "Ti", "Ti", "Ti", "Ti", "Ti", "Ti", "Ti"], "positions_angstrom": [[-6.802, -0.407, 5.5], [-12.955, -4.591, 5.5], [-3.359, 2.969, 6.198], [-9.512, -1.215, 6.198], [-4.356, -2.062, 6.19], [-10.509, -6.246, 6.19], [-8.301, 0.17, 6.454], [-14.453, -4.013, 6.454], [-5.315, 2.352, 6.655], [-11.468, -1.832, 6.655], [-2.583, 1.361, 7.048], [-8.736, -2.823, 7.048], [-5.7, -1.007, 6.8], [-11.852, -5.19, 6.8], [-6.77, -2.7, 7.012], [-12.923, -6.884, 7.012], [-4.623, 0.599, 7.207], [-10.775, -3.585, 7.207], [-7.396, -0.216, 7.992], [-13.548, -4.4, 7.992], [-2.479, -0.523, 8.17], [-8.632, -4.707, 8.17], [-5.168, -1.37, 8.869], [-11.32, -5.554, 8.869], [-3.055, 1.973, 8.982], [-9.208, -2.211, 8.982], [-4.18, 0.177, 9.166], [-10.333, -4.007, 9.166], [-7.226, -1.888, 9.307], [-13.379, -6.072, 9.307], [-7.356, 1.056, 9.562], [-13.509, -3.128, 9.562], [-4.332, 3.15, 9.673], [-10.484, -1.034, 9.673], [-5.409, 1.385, 9.889], [-11.561, -2.799, 9.889], [-0.46, 0.512, 9.955], [-6.612, -3.672, 9.955], [-3.132, -0.254, 10.688], [-9.285, -4.438, 10.688], [-7.215, -0.784, 10.982], [-13.422, -4.829, 10.931], [-3.777, 2.733, 11.62], [-9.931, -1.469, 11.631], [-4.939, -2.415, 11.73], [-11.138, -6.47, 11.698], [-5.987, -4.137, 11.865], [-12.196, -8.263, 11.914], [-2.941, -2.142, 11.94], [-9.184, -6.174, 11.967], [-3.016, 1.029, 12.197], [-9.176, -3.177, 12.202], [-6.278, -1.33, 12.513], [-12.46, -5.396, 12.424], [-1.144, 1.282, 12.608], [-7.282, -3.073, 12.779], [-5.167, 0.2, 12.803], [-11.442, -3.743, 12.753], [-7.901, -0.487, 13.449], [-14.128, -4.505, 13.488], [-2.728, -1.21, 13.736], [-9.178, -5.022, 13.728], [-5.586, -1.763, 14.452], [-11.908, -5.659, 14.315], [-3.37, 1.412, 14.286], [-9.797, -2.46, 14.322], [-4.208, -0.384, 14.382], [-10.703, -4.194, 14.43], [-1.695, 2.637, 15.179], [-8.014, -1.935, 15.119], [-4.704, -3.592, 15.056], [-11.391, -7.309, 15.165], [-1.753, -1.867, 15.378], [-7.642, -5.009, 14.982], [-4.928, 0.436, 16.052], [-11.414, -3.819, 16.298], [-1.503, -0.172, 16.395], [-6.786, -3.546, 15.992], [-3.647, -1.615, 16.139], [-8.969, -5.057, 16.35], [-3.286, 2.858, 17.717], [-3.623, 5.57, 17.463], [-6.135, 1.144, 17.517], [-6.138, 4.156, 17.371], [-8.436, -0.456, 17.376], [-8.608, 2.57, 16.581], [-10.828, -2.282, 17.477], [-10.995, 0.688, 17.493], [-13.136, -4.017, 17.406], [-13.419, -1.042, 17.504], [-5.173, 2.556, 19.755], [-5.239, 5.414, 19.779], [-7.73, 0.984, 19.75], [-7.774, 3.835, 19.67], [-10.018, -0.774, 19.712], [-10.196, 2.316, 19.603], [-12.448, -2.465, 19.713], [-12.678, 0.486, 19.739], [-2.556, 4.323, 19.764], [-15.17, -1.193, 19.706], [-3.438, 2.77, 22.11], [-3.631, 5.698, 22.11], [-5.9, 1.096, 22.11], [-6.092, 4.025, 22.11], [-8.36, -0.578, 22.11], [-8.552, 2.351, 22.11], [-10.821, -2.251, 22.11], [-11.014, 0.678, 22.11], [-13.282, -3.925, 22.11], [-13.474, -0.996, 22.11], [-5.143, 2.63, 24.423], [-5.335, 5.559, 24.423], [-7.604, 0.957, 24.423], [-7.796, 3.885, 24.423], [-10.065, -0.717, 24.423], [-10.257, 2.212, 24.423], [-12.526, -2.39, 24.423], [-12.718, 0.538, 24.423], [-2.682, 4.304, 24.423], [-15.179, -1.135, 24.423]]}, "structure_relaxed_by_DFT": {"cell_angstrom": [[-2.845, 4.184, 0.0], [-12.305, -8.368, 0.0], [0.0, 0.0, 29.923]], "elements": ["O", "O", "O", "O", "O", "O", "Ti", "Ti", "Zn", "Zn", "Zn", "Zn", "Ti", "Ti", "O", "O", "O", "O", "O", "O", "O", "O", "O", "O", "O", "O", "Ti", "Ti", "Zn", "Zn", "Zn", "Zn", "Ti", "Ti", "O", "O", "O", "O", "O", "O", "O", "O", "O", "O", "O", "O", "Ti", "Ti", "Zn", "Zn", "Zn", "Zn", "Ti", "Ti", "O", "O", "O", "O", "O", "O", "O", "O", "O", "O", "O", "O", "Ti", "Ti", "Zn", "Zn", "Zn", "Zn", "Ti", "Ti", "O", "O", "O", "O", "O", "O", "Ti", "Ti", "Ti", "Ti", "Ti", "Ti", "Ti", "Ti", "Ti", "Ti", "Ti", "Ti", "Ti", "Ti", "Ti", "Ti", "Ti", "Ti", "Ti", "Ti", "Ti", "Ti", "Ti", "Ti", "Ti", "Ti", "Ti", "Ti", "Ti", "Ti", "Ti", "Ti", "Ti", "Ti", "Ti", "Ti", "Ti", "Ti", "Ti", "Ti"], "positions_angstrom": [[-6.802, -0.407, 5.5], [-12.955, -4.591, 5.5], [-3.359, 2.969, 6.198], [-9.512, -1.215, 6.198], [-4.356, -2.062, 6.19], [-10.509, -6.246, 6.19], [-8.301, 0.17, 6.454], [-14.453, -4.013, 6.454], [-5.315, 2.352, 6.655], [-11.468, -1.832, 6.655], [-2.583, 1.361, 7.048], [-8.736, -2.823, 7.048], [-5.7, -1.007, 6.8], [-11.852, -5.19, 6.8], [-6.77, -2.7, 7.012], [-12.923, -6.884, 7.012], [-4.623, 0.599, 7.207], [-10.775, -3.585, 7.207], [-7.396, -0.216, 7.992], [-13.548, -4.4, 7.992], [-2.479, -0.523, 8.17], [-8.632, -4.707, 8.17], [-5.168, -1.37, 8.869], [-11.32, -5.554, 8.869], [-3.055, 1.973, 8.982], [-9.208, -2.211, 8.982], [-4.18, 0.177, 9.166], [-10.333, -4.007, 9.166], [-7.226, -1.888, 9.307], [-13.379, -6.072, 9.307], [-7.356, 1.056, 9.562], [-13.509, -3.128, 9.562], [-4.332, 3.15, 9.673], [-10.484, -1.034, 9.673], [-5.409, 1.385, 9.889], [-11.561, -2.799, 9.889], [-0.46, 0.512, 9.955], [-6.612, -3.672, 9.955], [-3.132, -0.254, 10.688], [-9.285, -4.438, 10.688], [-7.206, -0.728, 10.917], [-13.397, -4.833, 10.918], [-3.759, 2.716, 11.588], [-9.919, -1.462, 11.582], [-4.927, -2.396, 11.669], [-11.109, -6.498, 11.642], [-6.0, -4.127, 11.866], [-12.171, -8.29, 11.925], [-2.934, -2.162, 11.955], [-9.166, -6.216, 12.014], [-2.994, 1.013, 12.246], [-9.204, -3.201, 12.229], [-6.266, -1.301, 12.447], [-12.386, -5.398, 12.425], [-1.101, 1.276, 12.604], [-7.27, -3.01, 12.649], [-5.16, 0.213, 12.768], [-11.389, -3.769, 12.774], [-7.861, -0.437, 13.39], [-14.105, -4.536, 13.48], [-2.749, -1.166, 13.676], [-9.112, -5.098, 13.686], [-5.666, -1.74, 14.409], [-11.804, -5.703, 14.258], [-3.383, 1.408, 14.258], [-9.658, -2.531, 14.182], [-4.236, -0.398, 14.39], [-10.617, -4.246, 14.512], [-1.771, 2.565, 15.143], [-7.977, -1.948, 15.053], [-4.806, -3.582, 15.042], [-11.524, -7.378, 15.162], [-1.814, -1.884, 15.358], [-7.649, -5.193, 15.012], [-4.98, 0.429, 16.028], [-11.585, -3.85, 16.211], [-1.563, -0.152, 16.292], [-6.937, -3.583, 15.864], [-3.726, -1.647, 16.026], [-9.179, -4.982, 16.227], [-3.351, 2.851, 17.613], [-3.686, 5.545, 17.416], [-6.225, 1.115, 17.474], [-6.174, 4.068, 17.327], [-8.55, -0.45, 17.307], [-8.709, 2.6, 16.577], [-10.993, -2.289, 17.356], [-11.129, 0.683, 17.428], [-13.264, -4.051, 17.404], [-13.58, -1.072, 17.455], [-5.215, 2.562, 19.66], [-5.316, 5.372, 19.673], [-7.888, 0.963, 19.597], [-7.795, 3.775, 19.597], [-10.097, -0.824, 19.626], [-10.255, 2.379, 19.476], [-12.547, -2.5, 19.64], [-12.806, 0.467, 19.632], [-2.623, 4.289, 19.693], [-15.276, -1.247, 19.645], [-3.511, 2.745, 21.984], [-3.703, 5.674, 21.984], [-5.972, 1.071, 21.984], [-6.164, 4.0, 21.984], [-8.433, -0.602, 21.984], [-8.625, 2.326, 21.984], [-10.894, -2.276, 21.984], [-11.086, 0.653, 21.984], [-13.354, -3.949, 21.984], [-13.547, -1.021, 21.984], [-5.215, 2.606, 24.298], [-5.408, 5.534, 24.298], [-7.676, 0.932, 24.298], [-7.868, 3.861, 24.298], [-10.137, -0.742, 24.298], [-10.329, 2.187, 24.298], [-12.598, -2.415, 24.298], [-12.79, 0.514, 24.298], [-2.754, 4.279, 24.298], [-15.251, -1.16, 24.298]]}, "notes_on_the_results": {"warnings": ["The ceramic's top, from which the height is taken, is at its highest O, and 0.21 Å above the bare face's. Of the atoms in its outer 1 Å, 5 of 6 O have risen by 0.14 to 0.91 Å, 1 of 2 Ti has risen by 0.23 Å, 2 of 2 Zn have risen by 0.23 to 0.61 Å and 1 of 2 Ti has sunk by 0.12 Å. The rest have kept their heights within 0.1 Å.", "The ceramic itself would cleave for less than the work of adhesion, at 2.28 J/m².", "By PET-MAD's energies of known phases, these two would react, by 0.51 eV an atom. This is their contact before any new phase has grown."]}, "run_times": ["search of a film's placings with PET-MAD (120 atoms): 95 s on 16 vCPUs (Intel Xeon).", "r²SCAN+rVV10 relaxation of a slab, 6 runs (40 to 120 atoms): 127 to 1,896 s each on 16 vCPUs (AMD EPYC, Intel Xeon).", "r²SCAN+rVV10 levels of a slab (120 atoms): 179 s on 16 vCPUs (Intel Xeon)."]}